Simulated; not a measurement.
{"formula": "Zn2In2S5", "space_group": "P6_3mc", "property": "Seebeck coefficient against doping and temperature", "of": {"carriers": "electrons"}, "method": {"name": "Boltzmann equation at a constant relaxation time, on HSE06's bands with spin–orbit coupling, as our own script fitted them to its levels and r²SCAN's", "program": "The DFT code and BoltzTraP2 26.3.1", "known_error": "In our tests on 16 doped crystals with gaps under 1 eV in r²SCAN, it missed 66 measured coefficients by 20 μV/K in the median, and nine in ten by under 70. Our checks add no k-points between the lines that a note describes, so a value can occasionally be off by several times what they show, above all where many bands cross near an edge, as in a supercell."}, "notes": ["Each mass is that of one parabolic band with as many electrons and the same conductivity or Seebeck coefficient. Those are of the electrons alone, and count the undoped crystal's own among them.", "The values without an axis are for grains of all orientations side by side.", "While one sign of carrier conducts, the coefficient depends on how the relaxation time changes with energy, and not on its length. The second set of values has scattering in proportion to the density of states, which in doped crystals missed measurements by more, nearly always falling short, and sometimes had the wrong sign.", "The highest power factor is sought among the dopings of 10¹⁷ to 10²¹ per cm³ that give the coefficient the carriers' own sign, and leave the Fermi level within 0.5 eV of the gap.", "Doping only moves the Fermi level in the static crystal's bands, which is crude at 10²¹ per cm³. Phonon drag and polarons are left out, and whether the crystal can be so doped or so heated isn't calculated."], "caution": "Some of these results are doubtful; see the notes after them.", "structure": {"cell": {"a": 3.864, "c": 30.315}, "sites": [["Zn", "2b", "1/3", "2/3", 0], ["Zn", "2b", "1/3", "2/3", 0.2538], ["In", "2a", 0, 0, 0.3763], ["In", "2b", "1/3", "2/3", 0.6433], ["S", "2b", "1/3", "2/3", 0.1096], ["S", "2b", "1/3", "2/3", 0.3273], ["S", "2b", "1/3", "2/3", 0.5207], ["S", "2b", "1/3", "2/3", 0.7255], ["S", "2b", "1/3", "2/3", 0.919]], "relaxed_in": "r²SCAN+rVV10", "starting_structure": "a calculated one from the Materials Project"}, "values": {"net_doping_per_cm3": [1e+18, 1e+19, 1e+20, 1e+21], "seebeck_coefficient_microvolt_per_K": {"300 K": [-290, -119, -32, null], "600 K": [-381, -193, -63, null], "900 K": [-415, -245, -93, null]}, "seebeck_coefficient_with_scattering_by_density_of_states_microvolt_per_K": {"300 K": [-240, -78, 1, null], "600 K": [-323, -137, -9, null], "900 K": [-367, -181, -27, null]}, "seebeck_coefficient_by_axis_microvolt_per_K": {"a": {"300 K": [-291, -121, -38, null], "600 K": [-387, -201, -74, null], "900 K": [-418, -257, -108, null]}, "c": {"300 K": [-289, null, null, null], "600 K": [-369, null, null, null], "900 K": [null, null, null, null]}}, "conductivity_over_relaxation_time_1e18_per_ohm_m_s": {"300 K": [0.13, 1.2, null, null], "600 K": [0.11, 1.1, null, null], "900 K": [0.1, 0.92, null, null]}, "conductivity_over_relaxation_time_by_axis_1e18_per_ohm_m_s": {"a": {"300 K": [0.12, 1.2, 8.4, null], "600 K": [0.11, 1.1, 8.1, null], "900 K": [0.11, 0.96, 7.6, null]}, "c": {"300 K": [0.14, 1.3, null, null], "600 K": [0.12, null, null, null], "900 K": [null, null, null, null]}}, "undoped_seebeck_coefficient_microvolt_per_K": {"600 K": -421, "900 K": -256}, "undoped_seebeck_coefficient_with_scattering_by_density_of_states_microvolt_per_K": {"600 K": -703, "900 K": -465}, "undoped_seebeck_coefficient_by_axis_microvolt_per_K": {"a": {"600 K": -284, "900 K": -166}, "c": {"600 K": -783, "900 K": null}}, "undoped_conductivity_over_relaxation_time_1e18_per_ohm_m_s": {"600 K": 0.0011, "900 K": 0.029}, "undoped_conductivity_over_relaxation_time_by_axis_1e18_per_ohm_m_s": {"a": {"600 K": 0.0012, "900 K": 0.033}, "c": {"600 K": 0.00094, "900 K": null}}, "undoped_carriers_of_each_sign_per_cm3": {"600 K": 8000000000000000.0, "900 K": 2.3e+17}, "fermi_level_above_the_conduction_band_bottom_eV": {"300 K": [-0.02, 0.07, 0.3, null], "600 K": [-0.1, 0.04, 0.28, null], "900 K": [-0.2, -0.02, 0.26, null]}, "conductivity_mass_in_electron_masses": {"300 K": [0.22, 0.24, null, null], "600 K": [0.25, 0.26, null, null], "900 K": [0.29, 0.31, null, null]}, "seebeck_mass_in_electron_masses": {"300 K": [0.2, 0.21, 0.23, null], "600 K": [0.21, 0.21, 0.23, null], "900 K": [0.22, 0.22, 0.24, null]}, "highest_power_factor_over_relaxation_time_1e10_W_per_m_K2_s": {"300 K": null, "600 K": null, "900 K": null}, "doping_at_that_power_factor_per_cm3": {"300 K": null, "600 K": null, "900 K": null}, "seebeck_coefficient_at_that_power_factor_microvolt_per_K": {"300 K": null, "600 K": null, "900 K": null}, "gap_of_these_bands_eV": 0.85}, "ground_state": {"method": "r²SCAN+rVV10", "program": "dft", "energy_above_hull_meV_per_atom": 85, "magnetic_order": "none"}, "notes_on_the_results": {"notes": ["The bands are r²SCAN's, corrected by a fit to HSE06's own levels at 35 k-points. Near the edges the fit misses a point that is left out of it by about 1 meV, on average.", "The bands have a gap of 0.85 eV, against a gap of 0.37 eV in r²SCAN with spin–orbit coupling.", "The sums count the calculated bands' states within 1.2 eV of the band edges, with BoltzTraP2's limit on the Fermi function's argument (fd._FD_XMAX) set to 60. For the second set, our script finds the mean squared velocity at each energy in bins of 0.005 meV, on up to eight randomly shifted k-meshes.", "BoltzTraP2 interpolated the bands from 137 k-points that symmetry leaves distinct, and misses further points near the edges by about 2 meV. The crystal's lattice planes lie up to 30.3 Å apart, so each k-point near a band edge was put on a line of 16 across the zone, at right angles to those planes. As a check, the sums were repeated with lines of half as many, and with a Fourier series that is smoother from one line to the next, each time with other random shifts. That changes the given tables of Seebeck coefficients and conductivities by 5% or less, with a coefficient's size taken as at least 86 μV/K and at most 500. Any that it changes by over 5%, or doesn't give, is null, as is an axis's coefficient wherever its conductivity is. So is any mass or power factor that rests on one, or itself changes by over 10%, or whose best doping isn't settled.", "The undoped crystal's own electrons and holes change the coefficient by 10 μV/K or more up to 10¹⁸ per cm³ at 900 K, and the second set's often at heavier doping and lower temperature too. Those values hang on the gap, and on giving electrons and holes the same relaxation time.", "The undoped values hang on the gap, and the coefficient above all on the assumption that electrons and holes have the same relaxation time. At 600 K they hold only for a perfect crystal, since a real one's defects can outnumber so few carriers. At 300 K so few carriers cross the gap that they aren't given.", "A Seebeck coefficient is also null where the Fermi level would lie over 0.5 eV beyond the gap, which wasn't calculated.", "The remaining notes are on the crystal's structure and ground state.", "In r²SCAN+rVV10, a gap as narrow as this crystal's is often half the real one, or less."]}, "run_times": {"this_property": ["r²SCAN single point, 2 runs (18 atoms): 9 s (36 k-points) and 31 s (200 k-points) on 4 vCPUs (AMD EPYC).", "r²SCAN single point with band energies (18 atoms, 64 k-points, bands at 52 k-points): 15 s on 16 vCPUs (AMD EPYC).", "r²SCAN single point with band energies (18 atoms, 64 k-points, bands at 3 k-points): 18 s on 4 vCPUs (AMD EPYC).", "r²SCAN+SOC single point with band energies, 4 runs (18 atoms, 64 k-points): from 15 s (bands at 5 k-points) to 35 s (bands at 28 k-points) on 16 vCPUs (AMD EPYC), summing to 1.8 min.", "Gaussian-process model of a hybrid's correction to the bands, 3 runs: 1 to 2 s each on 4 vCPUs (AMD EPYC), summing to 5 s.", "HSE06+SOC single point with band energies, 5 runs (18 atoms, 25 k-points, bands at 6 k-points, light settings): 1.7 to 3.0 min each on 32 vCPUs (AMD EPYC), summing to 12 min.", "r²SCAN+SOC single point with band energies, 2 runs (18 atoms, 64 k-points): 2.6 min (bands at 53 k-points) and 2.8 min (bands at 52 k-points) on 16 vCPUs (Intel Xeon).", "BoltzTraP2, band interpolation and Boltzmann transport, 3 runs (18 atoms, 20 bands): from 13 s (77 irreducible k-points) to 56 s (137 irreducible k-points) on 4 vCPUs (AMD EPYC), summing to 1.9 min.", "Together these used 8.6 vCPU-hours."]}}